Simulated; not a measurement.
{"property": "formation energy and charge levels of a defect in a 2D semiconductor or insulator", "host": "monolayer MoSe₂ (2H)", "formula": "MoSe2", "defect": "an interstitial of Fe inside the layer", "symbol": "Fe_i", "series": ["Interstitials in monolayer MoSe₂, with what is put in changing", "Monolayers with Fe as an interstitial, with the host changing"], "method": "Plane-wave PAW DFT in our DFT code, on a free-standing monolayer that repeats only in its plane, with no symmetry and no vibrations. r²SCAN+rVV10 made 120 rough relaxations in a cell of 48 sites at one k-point, from different sites, remade bonds, random moves and net spins, and from the lowest neutral shapes among 120 relaxations in the learned potential PET-MAD and in another. r²SCAN+rVV10 relaxed the lowest few at each charge in the main cell of 108 sites at Γ, and HSE06, which has no dispersion here, relaxed the lowest few of those, and each charge's shape at the next. r²SCAN+rVV10 also tried HSE06's lowest. rev-vdW-DF2 relaxed only r²SCAN+rVV10's lowest, or failing that HSE06's. Each of these three functionals has its own lattice, which is held. Forces were brought under 0.025 eV/Å. The charges from −2 to +2 were tried. The screened hybrid is a single point on HSE06's structure. It is r²SCAN with a share of exact exchange that follows the sheet's calculated screening, from 6% at short range to 100% at long range. Spin–orbit coupling is only in the values that name it, which are single points with any moment along the normal. Each listed charge's lowest state in the main cell was tested by our DFT code's search for lower electronic states. A charged cell is corrected to a lone defect by our own form of the dielectric-slab correction (after Komsa and others, Phys. Rev. X 4, 031044), with r²SCAN+rVV10's static polarisabilities and the far atoms' potentials.", "lab_check_and_known_error": "This kind missed its lab check for levels, sites and ionisation energies, and passed it for the type of doping. The levels were measured by tunnelling in Mo and W dichalcogenides on substrates, while these sheets are free, and are themselves uncertain by 0.1 to 0.35 eV. With spin–orbit shifts added, HSE06's one-electron levels missed 21 measured depths by 0.30 eV on average (14% of the gap, against a mark of 10%), mostly by being shallower, and ordered 87% of clearly different pairs rightly. Its charge transition levels missed 12 by 0.29 eV (15%), the screened hybrid's by 0.27 (14%), and both ordered only 55% rightly. HSE06 had the measured type of doping in 24 of 26 cases, and the site, shape or spin in 10 of 14, some of them measured on thicker crystals, and two hosts' ionisation energies missed by 3% on average. Before doubtful measurements were set aside those were 25 of 29, 10 of 15 and, for three hosts, 6%. No formation energy was checked against a measurement. In r²SCAN+rVV10, and mostly in Mo and W dichalcogenides, a cell about twice as large moved formation energies and levels by 0.02 eV on average (under 1% of the mean energy or gap), though a shallow carrier's can move by 0.2. In that functional VASP repeated 49 formation energies to 0.02 eV on average (0.7% of their mean size), and 99 levels to under 0.01 eV (0.3% of the gap). In 59 cases from across this kind, a search with three times the starts found an HSE06 state that was over 0.1 eV lower (4% of a typical gap) at 10 of 195 charges, by up to 0.85 eV, though at none in a Mo or W dichalcogenide.", "definitions": "A defect counts as named while its guests stay near their sites and no other atom leaves its own by most of a bond. Other defects of the same atoms, such as swaps, weren't searched in full. Charge transition levels are thermodynamic, between the lowest shapes and spins found at each charge, and include the weakly screened energy of charging a sheet in vacuum. Of the band gaps, only the screened hybrid's and G₀W₀'s have that energy too, so a level just beyond another method's edge (a negative depth) can be inside a free sheet's gap. The screened hybrid's depths can be a few tenths of an eV too large, as its gap is mostly wider than G₀W₀'s and lacks spin–orbit coupling. A substrate or a dielectric would narrow the gap, and make donors and acceptors shallower. A carrier spreads over the cell if its mean weight on the outer half of the atoms is over 60% of that on all. A charge that is only such a carrier isn't counted, and a method that doesn't hold a charge has no value for its levels. A defect that is positive at mid-gap acts as a donor, and one that is negative as an acceptor, while a neutral one may still be a deep trap. There two charges are given where a level lies within 0.1 eV, and a neutral defect's spread carrier counts as given up. The screening length is 2π times the in-plane polarisability. One-electron levels are Kohn–Sham eigenvalues above that method's valence band, aligned by the far atoms with no charge correction. They're among the ten bands on either side of the last filled one, less those that spread over the cell. Without spin or spin–orbit coupling each holds two electrons. HSE06's solid reservoirs have r²SCAN+rVV10's cells, which are scaled to its own minimum unless they hold layers, chains or molecules. In a limit that is rich in one of the host's elements, the monolayer sets the other's, and no further compound is considered. A method in which the monolayer is unstable against its elements has no such limits. Heights count from the bent sheet, and nearest atoms are in Å from the defect's middle, with z along the normal. Moments are Hirshfeld's. A small v is a vacancy.", "notes": ["The functionals differ over magnetic metals, and HSE06 suits them least, so formation energies from metallic Fe are less sure, though the levels don't rest on that. In HSE06, r²SCAN+rVV10 and rev-vdW-DF2 that metal has 2.9, 2.6 and 2.1 μB, and a cohesion of 3.3, 4.9 and 5.0 eV an atom.", "In HSE06 and r²SCAN+rVV10 neutral Fe_i is metastable, since the same atoms are lower as another defect, which is described at the end. No barrier between them was calculated, and no other neutral value is of that form.", "Fe_i(0) is counted, in r²SCAN+rVV10 and the runs that start from it, with a net spin of 2 μB and another shape. There: One Fe lies 0.42 Å from the sheet's middle plane, in a hollow, with 3 Mo at 2.30 Å and 6 Se at 2.37 (×3) and 2.73 (×3) Å.", "Fe_i(-1) has opposed moments in HSE06, which favours them, so it may be a broken-symmetry stand-in for the true spin state. Its largest moment is 2.6 μB there, and 1.5 in r²SCAN+rVV10.", "In HSE06 the level to the charge +2 lies well inside the valence band, and isn't listed.", "In HSE06 the level to the charge -2 lies well inside the conduction band, and isn't listed."], "host_values": {"lattice_constants_Å": {"HSE06": [3.281], "r²SCAN+rVV10": [3.304], "rev-vdW-DF2": [3.304]}, "bonds_in_HSE06_Å": {"Mo–Se": [2.51]}, "band_gap_eV": {"HSE06": 1.98, "screened hybrid": 2.44, "r²SCAN+rVV10": 1.57, "rev-vdW-DF2": 1.49, "r²SCAN+rVV10 with spin–orbit coupling": 1.46, "G₀W₀ from r²SCAN, on HSE06's structure": 2.18}, "valence_band_from_the_vacuum_eV": {"HSE06": -5.72, "screened hybrid": -5.99, "r²SCAN+rVV10": -5.58, "rev-vdW-DF2": -5.53, "r²SCAN+rVV10 with spin–orbit coupling": -5.48}, "static_screening_length_in_r²SCAN+rVV10_Å": 49.5, "carriers_trapped_by_the_perfect_sheet": {"about": "In the same cells and methods, the sheet with no defect was searched for a pair of holes or of electrons that traps itself, from joined atoms and broken bonds, and in HSE06 for a single carrier, from a few distortions. A positive depth means that they are lower trapped than in the band, and a negative one that the state is metastable. No barrier to trapping was calculated, and none of this was checked against a measurement.", "states": [{"carriers": "an electron", "structure_in_HSE06": "No bond is made or broken. The largest moment is 0.53 μB, on Mo.", "transition": "(0/-1)", "below_the_conduction_band_eV": {"HSE06": -0.29, "screened hybrid": -0.07}}]}, "formation_energy_eV_per_formula_unit": {"HSE06": -2.31, "r²SCAN+rVV10": -2.05, "rev-vdW-DF2": -1.85}}, "formation_energy_when_neutral_eV": {"caution": "Some of these results are doubtful; see the notes after them.", "from bcc Fe": {"HSE06": 3.52, "r²SCAN+rVV10": 3.47, "rev-vdW-DF2": 3.31}, "notes_on_the_results": {"caution": ["At the charge 0, r²SCAN+rVV10 has another shape or spin than HSE06, and rev-vdW-DF2 starts from that. At the charge 0 the same atoms were 0.7 eV lower as another defect, in HSE06, which isn't counted."]}}, "energy_released_as_the_free_neutral_atom_joins_the_sheet_eV": {"HSE06": -0.18, "r²SCAN+rVV10": 1.41, "rev-vdW-DF2": 1.72}, "charge_with_the_Fermi_level_at_mid_gap": {"HSE06": "+1", "screened hybrid": "+1", "r²SCAN+rVV10": "+1 or 0", "rev-vdW-DF2": "0"}, "charges_stable_within_the_gap": {"HSE06": [1, 0, -1], "screened hybrid": [1, 0, -1]}, "charge_transition_levels": [{"transition": "(+1/0)", "caution": "Some of these results are doubtful; see the notes after them.", "from_the_vacuum_eV": {"HSE06": -4.59, "screened hybrid": -4.59, "r²SCAN+rVV10": -4.82, "rev-vdW-DF2": -5.05, "r²SCAN+rVV10 with spin–orbit coupling": -4.81}, "above_the_valence_band_eV": {"HSE06": 1.13, "screened hybrid": 1.39, "r²SCAN+rVV10": 0.76, "rev-vdW-DF2": 0.48, "r²SCAN+rVV10 with spin–orbit coupling": 0.67}, "below_the_conduction_band_eV": {"HSE06": 0.84, "screened hybrid": 1.04, "r²SCAN+rVV10": 0.81, "rev-vdW-DF2": 1.01, "r²SCAN+rVV10 with spin–orbit coupling": 0.8}, "notes_on_the_results": {"caution": ["At the charge 0, r²SCAN+rVV10 has another shape or spin than HSE06, and rev-vdW-DF2 starts from that. At the charge 0 the same atoms were 0.7 eV lower as another defect, in HSE06, which isn't counted."]}}, {"transition": "(0/-1)", "caution": "Some of these results are doubtful; see the notes after them.", "from_the_vacuum_eV": {"HSE06": -4.02, "screened hybrid": -4.17, "r²SCAN+rVV10": -4.29, "rev-vdW-DF2": -4.55, "r²SCAN+rVV10 with spin–orbit coupling": -4.28}, "above_the_valence_band_eV": {"HSE06": 1.7, "screened hybrid": 1.81, "r²SCAN+rVV10": 1.29, "rev-vdW-DF2": 0.99, "r²SCAN+rVV10 with spin–orbit coupling": 1.2}, "below_the_conduction_band_eV": {"HSE06": 0.28, "screened hybrid": 0.62, "r²SCAN+rVV10": 0.28, "rev-vdW-DF2": 0.51, "r²SCAN+rVV10 with spin–orbit coupling": 0.26}, "notes_on_the_results": {"caution": ["At the charge 0, r²SCAN+rVV10 has another shape or spin than HSE06, and rev-vdW-DF2 starts from that. At the charge 0 the same atoms were 0.7 eV lower as another defect, in HSE06, which isn't counted."]}}], "agreement_of_the_methods": "HSE06, r²SCAN+rVV10 and rev-vdW-DF2 agree on the sign of the formation energy from the elements, and span 0.21 eV, or 6% of the largest. HSE06, screened hybrid, r²SCAN+rVV10 and rev-vdW-DF2 disagree on its charge at mid-gap, though a level lies close to there. From the vacuum, the 4 functionals' (+1/0) levels span 0.46 eV, or 23% of HSE06's gap. From the vacuum, the 4 functionals' (0/-1) levels span 0.53 eV, or 27% of HSE06's gap.", "states": [{"charge": 1, "method": "HSE06", "net_spin_μB": 3, "structure": "One Fe lies 0.07 Å beyond the sheet's outer plane of atoms, in a hollow, with 3 Se at 2.26 Å and 3 Mo at 2.56 Å. The sheet bends by 0.2 Å across the cell.", "largest_moments_μB": ["Fe 2.75", "Mo 0.13", "Mo 0.13", "Mo 0.13"], "Bader_charges_e": ["Fe +0.41"], "one_electron_levels_in_the_gap_eV": {"HSE06": ["1.83 (×2): up, empty, 77% on Mo, 22% on Se", "1.83 (×2): down, empty, 78% on Mo, 19% on Se"], "r²SCAN+rVV10 with spin–orbit coupling": ["1.26 (×3): empty", "1.29: empty"]}, "charge_correction_eV": 0.74, "nearest_atoms": ["Fe 0.00 0.00 1.93", "Se 1.95 1.13 2.00", "Se 0.00 -2.25 2.00", "Se -1.95 1.13 2.00", "Mo 1.71 -0.99 0.31", "Mo -1.72 -0.99 0.31", "Mo 0.00 1.98 0.31", "Se 1.61 0.93 -1.34", "Se -1.61 0.93 -1.34", "Se 0.00 -1.85 -1.34"], "next_states_found": [{"higher_by_eV": {"HSE06": 0.48}, "net_spin_μB": 3, "structure": "One Fe lies in the sheet's middle plane, in a hollow, with 3 Mo at 2.27 Å and 6 Se at 2.51 Å."}, {"higher_by_eV": {"HSE06": 0.67}, "net_spin_μB": 1, "structure": "One Fe lies in the sheet's middle plane, in a hollow, with 3 Mo at 2.29 Å and 6 Se at 2.50 Å. Its moments are opposed (a broken-symmetry state), so this isn't a true gap between multiplets."}]}, {"charge": 0, "method": "HSE06", "net_spin_μB": 4, "structure": "One Fe lies 1.59 Å from the sheet's middle plane, in a hollow, with 3 Se at 2.25 (×2) and 2.26 Å and 3 Mo at 2.53 and 2.56 (×2) Å. The sheet bends by 0.2 Å across the cell.", "largest_moments_μB": ["Fe 2.73", "Mo 0.62", "Mo 0.57", "Mo -0.09", "Mo 0.07", "Mo -0.06", "Mo -0.05"], "Bader_charges_e": ["Fe +0.41"], "one_electron_levels_in_the_gap_eV": {"HSE06": ["1.02: up, filled, 68% on Mo, 29% on Se", "1.84: up, empty, 75% on Mo, 24% on Se"], "r²SCAN+rVV10 with spin–orbit coupling": ["0.47: filled", "0.70: filled", "1.28 (×2): empty", "1.31 (×2): empty", "1.45 (×2): empty"]}, "nearest_atoms": ["Fe 0.00 0.00 1.80", "Se 1.93 1.10 2.00", "Se -1.97 1.08 2.00", "Se -0.04 -2.25 1.99", "Mo -1.77 -1.04 0.31", "Mo 1.76 -1.08 0.29", "Mo -0.04 2.07 0.29", "Se 1.56 0.89 -1.31", "Se -1.61 0.90 -1.32", "Se -0.02 -1.87 -1.33"], "next_states_found": [{"higher_by_eV": {"HSE06": 0.07}, "net_spin_μB": 2, "structure": "One Fe lies 0.55 Å from the sheet's middle plane, in a hollow, with 3 Mo at 2.30 Å and 6 Se at 2.34 (×3) and 2.80 (×3) Å."}, {"higher_by_eV": {"HSE06": 0.08}, "net_spin_μB": 2, "structure": "One Fe lies 1.55 Å from the sheet's middle plane, in a hollow, with 3 Se at 2.26 Å and 3 Mo at 2.53 Å. The sheet bends by 0.2 Å across the cell. Its moments are opposed (a broken-symmetry state), so this isn't a true gap between multiplets."}]}, {"charge": -1, "method": "HSE06", "net_spin_μB": 1, "structure": "One Fe lies 1.16 Å from the sheet's middle plane, in a hollow, with 3 Mo at 2.20 and 2.58 (×2) Å and 3 Se at 2.28 (×2) and 2.49 Å. Of the host's atoms, these have drawn apart: Mo–Se from 2.51 to 3.32 Å (×2). The sheet bends by 0.2 Å across the cell.", "largest_moments_μB": ["Fe 2.62", "Mo -1.14", "Mo -0.20", "Mo -0.20", "Mo 0.07", "Mo 0.07", "Se -0.06"], "Bader_charges_e": ["Fe +0.41"], "one_electron_levels_in_the_gap_eV": {"HSE06": ["0.34: up, filled, 60% on Mo, 33% on Se, 8% on Fe", "0.42: down, filled, 46% on Mo, 40% on Se, 15% on Fe", "0.64: down, filled, 54% on Mo, 36% on Se, 10% on Fe"], "r²SCAN+rVV10 with spin–orbit coupling": ["0.07: filled", "0.19 (×2): filled", "0.44: filled"]}, "charge_correction_eV": 0.72, "nearest_atoms": ["Fe 0.00 0.00 -1.30", "Mo 1.46 -0.84 0.11", "Se 1.38 1.65 -2.08", "Se -0.74 -2.02 -2.08", "Se -2.10 1.21 -1.86", "Mo -0.37 2.34 -0.27", "Mo -2.21 -0.84 -0.27", "Se -0.47 -1.67 1.45", "Se 1.21 1.24 1.45", "Se 2.96 -1.71 -1.66", "Se -1.97 1.14 1.35", "Mo -0.43 -3.62 -0.11", "Mo 2.92 2.18 -0.11"], "next_states_found": [{"higher_by_eV": {"HSE06": 0.12}, "net_spin_μB": 5, "structure": "One Fe lies 1.48 Å from the sheet's middle plane, in a hollow, with 3 Se at 2.24 Å and 3 Mo at 2.55 Å. The sheet bends by 0.2 Å across the cell."}, {"higher_by_eV": {"HSE06": 0.16}, "net_spin_μB": 5, "structure": "One Fe lies in the sheet's middle plane, in a hollow, with 3 Mo at 2.33 Å and 6 Se at 2.48 Å."}]}], "lowest_neutral_shapes_of_the_search": [{"method": "r²SCAN+rVV10, roughly, in the small cell", "above_the_lowest_eV": 0.0, "net_spin_μB": 2, "structure": "One Fe lies 0.32 Å from the sheet's middle plane, in a hollow, with 3 Mo at 2.29 Å and 6 Se at 2.38 (×3), 2.66 (×2) and 2.68 Å."}, {"method": "r²SCAN+rVV10, roughly, in the small cell", "above_the_lowest_eV": 0.21, "net_spin_μB": 2, "structure": "One Fe lies 1.46 Å from the sheet's middle plane, in a hollow, with 3 Se at 2.21 (×2) and 2.27 Å and 3 Mo at 2.33 and 2.55 (×2) Å."}, {"method": "r²SCAN+rVV10, roughly, in the small cell", "above_the_lowest_eV": 0.21, "net_spin_μB": 2, "structure": "One Fe lies 1.14 Å from the sheet's middle plane, in a hollow, with 3 Se at 2.21, 2.28 and 2.30 Å and 3 Mo at 2.29, 2.33 and 2.50 Å."}, {"method": "r²SCAN+rVV10, roughly, in the small cell", "above_the_lowest_eV": 0.22, "net_spin_μB": 2, "structure": "One Fe lies 1.24 Å from the sheet's middle plane, in a hollow, with 3 Se at 2.25 (×2) and 2.35 Å and 3 Mo at 2.26, 2.46 and 2.58 Å. Of the host's atoms, these have drawn apart: Mo–Se from 2.53 to 3.36 Å."}], "the_same_neutral_atoms_as_another_defect": {"lower_by_eV": {"HSE06": 0.68, "r²SCAN+rVV10": 0.26}, "method": "HSE06", "net_spin_μB": 2, "structure": "One Fe lies 1.39 Å beyond the sheet's outer plane of atoms, in line with a site of Mo along the normal, with 3 Se at 2.41 Å and 1 Mo at 3.02 Å."}, "run_times": ["r²SCAN+rVV10 single point in our DFT code (48 atoms): 16 s on 4 vCPUs (AMD EPYC).", "r²SCAN+rVV10 rough relaxations of the search, up to eight in turn, in our DFT code, 23 runs (49 atoms): 140 to 2,249 s each on 4 vCPUs (AMD EPYC, Intel Xeon).", "relaxations with a learned potential, and not DFT (49 atoms): 5 s on one shared H100.", "relaxations with the learned potential PET-MAD, and not DFT (49 atoms): 174 s on 16 vCPUs (AMD EPYC).", "r²SCAN+rVV10 single point in our DFT code, 7 runs (108 to 109 atoms): 47 to 169 s each on 16 vCPUs (AMD EPYC, Intel Xeon).", "r²SCAN+rVV10 relaxation in our DFT code, 19 runs (109 atoms): 129 to 1,075 s each on 16 vCPUs (AMD EPYC, Intel Xeon).", "HSE06 single point in our DFT code (108 atoms): 18 s on one H200.", "HSE06 relaxation in our DFT code, 23 runs (109 atoms): 15 to 45 s each on one H200.", "r²SCAN+rVV10 search for a lower electronic state in our DFT code, 6 runs (109 atoms): 291 to 1,225 s each on 16 vCPUs (AMD EPYC, Intel Xeon).", "HSE06 search for a lower electronic state in our DFT code, 6 runs (109 atoms): 44 to 177 s each on one H200.", "screened hybrid single point in our DFT code (108 atoms): 43 s on one H200.", "screened hybrid single point with a search for a lower electronic state in our DFT code, 5 runs (109 atoms): 115 to 161 s each on one H200.", "rev-vdW-DF2 single point in our DFT code (108 atoms): 30 s on 16 vCPUs (AMD EPYC).", "rev-vdW-DF2 relaxation with a search for a lower electronic state in our DFT code, 5 runs (109 atoms): 65 to 252 s each on 16 vCPUs (AMD EPYC).", "r²SCAN+rVV10 spin–orbit single point in our DFT code (108 atoms): 20 s on one H200.", "r²SCAN+rVV10 spin–orbit single point with a search for a lower electronic state in our DFT code, 5 runs (109 atoms): 23 to 48 s each on one H200.", "HSE06 search for a lower electronic state in our DFT code (109 atoms): 72 s on one H100."]}